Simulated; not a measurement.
{"formula": "SrPd3Zn2", "space_group": "P6/mmm", "property": "relaxed structure and formation energy", "method": {"name": "r²SCAN", "program": "dft", "known_error": "On alloys and other crystals with few anions or none in our tests, it missed measured formation enthalpies by 0.05 eV per atom and volumes by 1.5% on average. Its competing phases and elements may have used one too. Put on one zero, their energies agreed within 0.13 meV per atom in nine of ten, but about one magnetic run in fifty ended in another state."}, "notes": ["A learned potential took the relaxation's first steps, and DFT finished it. No distortion of lower symmetry was looked for, except any that an order of spins or orbitals brings, so the crystal may be unstable against one.", "The hull is built from a list of measured and predicted phases of these elements, in the same method. Most of those were relaxed by a learned potential and then loosely by DFT, which in a few left the potential's cell as it was.", "In our tests the cohesive energies of 22 transition metals missed by 0.4 eV per atom on average, and a compound carries its elements' errors in proportion.", "The states at the Fermi level are averaged over about 0.1 eV.", "Our list of phases has no other structure of this formula, so none was compared."], "structure": {"cell": {"a": 5.665, "c": 3.938}, "sites": [["Sr", "1a", 0, 0, 0], ["Pd", "3g", 0.5, 0, 0.5], ["Zn", "2c", "1/3", "2/3", 0]], "relaxed_in": "r²SCAN", "before_relaxation": {"source": "a calculated one from the Alexandria database", "space_group": "P6/mmm", "cell": {"a": 5.705, "c": 4.006}, "sites": [["Sr", "1a", 0, 0, 0], ["Pd", "3g", 0.5, 0, 0.5], ["Zn", "2c", "1/3", "2/3", 0]]}}, "values": {"formation_energy_eV_per_atom": -0.676, "energy_above_hull_meV_per_atom": 0, "cohesive_energy_eV_per_atom": 3.52, "band_gap_eV": 0.0, "states_at_fermi_level_per_eV_per_atom": 0.27, "unenhanced_sommerfeld_coefficient_mJ_per_K2_per_mol_of_atoms": 0.65, "density_g_per_cm3": 8.16, "volume_Å3_per_atom": 18.24, "magnetic_order": "none", "dimensions_of_bonding": 3, "is_polar": false, "nearest_neighbours_Å": {"Pd–Zn": 2.56, "Sr–Zn": 3.27}, "neighbours": {"Sr": "6 Zn at 3.27 Å, 12 Pd at 3.45 Å and 2 Sr at 3.94 Å", "Pd": "4 Zn at 2.56 Å, 4 Pd at 2.83 Å and 4 Sr at 3.45 Å", "Zn": "6 Pd at 2.56 Å, 3 Sr at 3.27 Å and 3 Zn at 3.27 Å"}, "lowest_mixture_of_other_formulas": [{"formula": "SrPd2Zn", "space_group": "R-3m", "share_of_atoms": 0.667, "formation_energy_eV_per_atom": -0.665, "structure_is_by_analogy": true}, {"formula": "PdZn", "space_group": "P4/mmm", "share_of_atoms": 0.333, "formation_energy_eV_per_atom": -0.596, "structure_is_from": "the Materials Project"}], "energy_above_that_mixture_meV_per_atom": -35}, "notes_on_the_results": {"notes": ["The formation energy is relative to fcc Sr (ferromagnetic in r²SCAN, unlike the real metal; the moments lower it by about 8 meV per atom), fcc Pd (ferromagnetic in r²SCAN, unlike the real metal; the moments lower it by about 10 meV per atom) and hcp Zn.", "The relaxed crystal is itself among the listed phases, one from Alexandria.", "No lower state came from starting with parallel spins."]}, "run_times": {"relaxation_and_ground_state": ["The learned potential PET-MAD, first guess at the structure, which DFT may not use (6 atoms): 12 s on 4 vCPUs (AMD EPYC).", "r²SCAN single point, 5 runs (6 atoms): from 7 s (324 k-points, light settings) to 13 s (1,053 k-points) on 4 vCPUs (AMD EPYC), summing to 52 s.", "r²SCAN relaxation (6 atoms, 490 k-points, 4 steps): 13 s on 4 vCPUs (AMD EPYC).", "r²SCAN relaxation (6 atoms, 1,053 k-points, 4 steps): 9 s on 16 vCPUs (AMD EPYC).", "r²SCAN single point with band energies (6 atoms, 490 k-points, bands at 185 k-points): 12 s on 4 vCPUs (AMD EPYC).", "Together these used 8.3 vCPU-minutes."]}}